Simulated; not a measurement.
{"reaction": "BHBr2 → BBr2 + H", "what": "Loss of H from dibromoborane as a radical, in the gas", "about": "Each species is calculated as one uncharged molecule in vacuum, in its lowest form found, whatever its form in a real solid, liquid or vapour. Molecules are chosen to fill series, and some have never been made.", "series": ["Loss of H from MHBr2 as a radical, in the gas", "Loss of H from BHZ2 as a radical, in the gas", "Loss of H from BHₙBr₃₋ₙ as a radical, in the gas"], "method": {"program": "The DFT code, in Gaussian basis sets, with all electrons and scalar relativity (X2C).", "structures": "Shapes, conformers and spins were searched with the learned potential OrbMol-v2. The lowest few of each spin were then relaxed in PBE0-D3(BJ), which also gave the harmonic vibrations. That used x2c-TZVPPall on C and H, and the energies' basis on other atoms.", "energies": "Single points on those structures, each with a search for lower electronic states, in x2c-TZVPPall (quadruple zeta from K on) with added diffuse functions, and with no counterpoise correction. Open shells are unrestricted, and so is a singlet where that lowers it. Each species has the spin that is lowest in ωB97M-V, which is the main method. ωB97M(2) is a double hybrid.", "CCSD(T)": "On restricted Hartree–Fock orbitals, in x2c-TZVPPall, plus MP2's change on going to x2c-QZVPPall with added diffuse functions. Hf to Hg instead have cc-pwCVTZ-PP and cc-pwCVQZ-PP, with core potentials. The valence is correlated, with any shells just under it, and the rest is frozen. It isn't extrapolated to a complete basis.", "thermal_terms": "An ideal gas at 1 bar, of rigid rotors with PBE0-D3(BJ)'s unscaled harmonic vibrations. The entropy of modes under about 100 cm⁻¹ is damped by Grimme's formula. Only one conformer counts, so entropies and free energies of floppy molecules are rough. All the methods share these terms, and the spin–orbit shift.", "charges_and_bond_orders": "Intrinsic charges and spin populations come from the DFT code's own form of intrinsic atomic orbitals, and bond orders are Wiberg–Mayer indices in similar orbitals.", "spin_orbit_coupling": "Only degenerate radicals' first-order lowering is counted, from their PBE0 orbitals, or for a free atom from the DFT code's built-in PBE atom."}, "check_against_measurements": "This reaction counts as unchecked, as the check had too few cases like it. On 36 measured main-group bond enthalpies (nearly all to H, halogens or alkyls, and none of them to Ga or In), ωB97M-V is off by a mean of 10 kJ/mol (3.1%), and passes the marks that were set beforehand.", "check_of_the_search": "Of 139 random reactions that were searched again, with 2.5 times the effort and other random starts, 0 of 263 species and 2 of 32 saddles came out over 4 kJ/mol lower. The largest fall in a barrier was 41 kJ/mol (13%). The reaction enthalpies moved by a mean of 0.1 kJ/mol (0.04%). That leaves out 1 whose repeat hadn't ended.", "products_less_reactants": {"enthalpy_at_298_K_kJ_per_mol": {"ωB97M-V": 439.0, "PBE0-D3(BJ)": 415.0, "r²SCAN-D4": 409.2, "ωB97M(2)": 435.6, "CCSD(T)": 432.2}, "agreement": "The 5 values agree on its sign. They span 30 kJ/mol, or 7% of ωB97M-V's.", "its_parts_kJ_per_mol": {"ωB97M-V electronic energy": 459.7, "spin–orbit shift": 0.0, "PBE0-D3(BJ) zero-point energy": -26.6, "heating to 298 K": 5.9}, "PBE0-D3(BJ)_entropy_at_298_K_J_per_mol_K": 117, "ωB97M-V_Gibbs_energy_at_1_bar_kJ_per_mol": {"298 K": 404, "500 K": 380, "700 K": 355}, "D3(BJ)_dispersion's_part_of_PBE0's_value_kJ_per_mol": 1.0}, "the_broken_bond_in_PBE0-D3(BJ)": {"ligand": "H", "distances_Å": {"B–H": 1.185}, "bond_order": 0.95, "relaxed_force_constant_N_per_m": 397, "ligand's_intrinsic_charge_e": 0.04, "ligand's_Bader_charge_e": -0.6, "electronic_energy_to_part_the_unrelaxed_fragments_kJ_per_mol": 437, "their_relaxation_afterwards_kJ_per_mol": {"the rest": -2, "the ligand": 0}}, "ceilings_on_the_rate": {"method": "A rough ceiling, as no path was searched: the equilibrium constant, times the rate at which the two products would rejoin if every collision of hard spheres 5 Å across did so, and at most kT/h. A barrier to rejoining, a change of spin or the need to line up makes the real rate lower, perhaps by powers of ten. It's the forward rate alone, in the high-pressure limit, so a small molecule at a reactor's pressure can be far slower, and a surface far faster. The rates aren't checked against measurements, and an error of 10 kJ/mol changes one 8-fold at 300 °C. The methods share their entropies, whose error can be tenfold too, and isn't in the spread.", "200 °C": {"log10_of_the_rate_per_s": {"ωB97M-V": -31.7, "PBE0-D3(BJ)": -29.1, "r²SCAN-D4": -28.4, "ωB97M(2)": -31.3, "CCSD(T)": -30.9}, "spread_across_methods_in_powers_of_ten": 3.3, "in_ωB97M-V": {"set_by": "the products' parting", "ΔH_kJ_per_mol": 441, "log10_of_the_prefactor_of_exp(−ΔH/RT)_per_s": 17.0}}, "300 °C": {"log10_of_the_rate_per_s": {"ωB97M-V": -23.2, "PBE0-D3(BJ)": -21.0, "r²SCAN-D4": -20.5, "ωB97M(2)": -22.9, "CCSD(T)": -22.6}, "spread_across_methods_in_powers_of_ten": 2.7, "in_ωB97M-V": {"set_by": "the products' parting", "ΔH_kJ_per_mol": 442, "log10_of_the_prefactor_of_exp(−ΔH/RT)_per_s": 17.1}}, "400 °C": {"log10_of_the_rate_per_s": {"ωB97M-V": -17.3, "PBE0-D3(BJ)": -15.4, "r²SCAN-D4": -15.0, "ωB97M(2)": -17.0, "CCSD(T)": -16.7}, "spread_across_methods_in_powers_of_ten": 2.3, "in_ωB97M-V": {"set_by": "the products' parting", "ΔH_kJ_per_mol": 443, "log10_of_the_prefactor_of_exp(−ΔH/RT)_per_s": 17.1}}}, "species": [{"species": "BHBr2", "name": "dibromoborane", "formula": "HBBr2", "spin": "singlet", "starts_relaxed": {"by the learned potential": 16, "by DFT, until clearly higher": 3}, "in_PBE0-D3(BJ)": {"bonds_to_the_centre": [{"ligand": "H", "count": 1, "distances_Å": {"B–H": 1.185}, "bond_order": 0.95, "relaxed_force_constant_N_per_m": 397, "ligand's_intrinsic_charge_e": 0.04}, {"ligand": "Br", "count": 2, "distances_Å": {"B–Br": 1.888}, "bond_order": 1.3, "relaxed_force_constant_N_per_m": 300, "ligand's_intrinsic_charge_e": 0.01}], "angles_degrees": {"Br–B–Br": [121], "Br–B–H": [119]}, "centre's_charge_e": {"intrinsic": -0.07, "Bader": 1.79}, "dipole_moment_D": 0.33, "highest_filled_level_eV": -8.51, "orbital_gap_eV": 6.48, "zero_point_energy_kJ_per_mol": 36.2, "entropy_at_298_K_J_per_mol_K": 291, "strongest_harmonic_infrared_bands_[cm⁻¹,km/mol]": [[604, 12], [730, 2], [792, 197], [1037, 211], [2704, 55]], "atoms_Å": "B 0.000 0.000 0.000; H 0.329 -0.796 -0.814; Br 0.071 1.839 -0.423; Br -0.585 -0.595 1.694"}}, {"species": "BBr2", "name": "boron dibromide", "formula": "BBr2", "spin": "doublet", "⟨S²⟩_in_ωB97M-V": 0.753, "starts_relaxed": {"by the learned potential": 8, "by DFT, until clearly higher": 3}, "in_PBE0-D3(BJ)": {"bonds_to_the_centre": [{"ligand": "Br", "count": 2, "distances_Å": {"B–Br": 1.876}, "bond_order": 1.39, "relaxed_force_constant_N_per_m": 297, "ligand's_intrinsic_charge_e": 0.05}], "angles_degrees": {"Br–B–Br": [126]}, "centre's_charge_e": {"intrinsic": -0.1, "Bader": 1.17}, "centre's_intrinsic_spin_population": 0.86, "dipole_moment_D": 0.41, "highest_filled_level_eV": -6.3, "orbital_gap_eV": 4.06, "zero_point_energy_kJ_per_mol": 9.6, "entropy_at_298_K_J_per_mol_K": 293, "strongest_harmonic_infrared_bands_[cm⁻¹,km/mol]": [[560, 8], [865, 348]], "atoms_Å": "B 0.000 0.000 0.000; Br 0.801 0.475 -1.629; Br 0.722 -1.148 1.296"}}, {"species": "H", "name": "hydrogen atom", "formula": "H", "smiles": "[H]", "spin": "doublet", "⟨S²⟩_in_ωB97M-V": 0.75}], "run_times": ["search over shapes, conformers and spins, with the learned potential OrbMol-v2, 2 runs (3 to 4 atoms): 11 to 14 s each on 4 vCPUs (AMD EPYC).", "PBE0-D3(BJ) relaxations and vibrations, in the DFT code, 3 runs (1 to 4 atoms): 4 to 157 s each on 4 vCPUs (AMD EPYC, Intel Xeon).", "single points in four functionals, with PBE0's charges and bond orders, in the DFT code, 3 runs (1 to 4 atoms): 7 to 50 s each on 4 vCPUs (AMD EPYC, Intel Xeon).", "CCSD(T) in a triple-zeta basis, and MP2 in a quadruple-zeta one, in the DFT code, 2 runs (3 to 4 atoms): 18 to 23 s each on 8 vCPUs (AMD EPYC).", "CCSD(T) in a triple-zeta basis, and MP2 in a quadruple-zeta one, in the DFT code (1 atoms): 2 s on 4 vCPUs (AMD EPYC).", "PBE0-D3(BJ) single points of the two unrelaxed fragments, in the DFT code (3 atoms): 10 s on 4 vCPUs (AMD EPYC)."]}